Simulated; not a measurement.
{"property": "core-level binding energies and their shifts (XPS)", "surface": "bare monoclinic HfO₂(-111)", "species": "AsH3 (arsine), adsorbed whole. Its As is bonded to 1 Hf of the surface.", "structure_from": "r²SCAN+rVV10 in our DFT code relaxed it, after a search with a learned potential. It's the lowest structure found in which the adsorbate stays whole, and its reactions, which may lead lower, weren't searched for. In that functional it lies at -0.64 eV from the clean slab and the free adsorbate.", "series": ["Core levels after adsorption of the hydrides of Ge, As, Se and Br on bare monoclinic HfO₂(-111), changing the element", "Core levels after adsorption of the hydrides of group 15 on bare monoclinic HfO₂(-111), changing the element", "Core levels after adsorption of the compounds MH3 on bare monoclinic HfO₂(-111), changing the central atom M", "Core levels after adsorption of AsH3 on bare oxides, changing the oxide", "Core levels after adsorption of AsH3 on monoclinic HfO₂(-111), changing how the surface is ended"], "slab": "The slab was cut from the bulk crystal, with 3 trilayers, of which the lowest is held. Its back is bare and relaxed. Here its cell has 72 O, 36 Hf, As and 3 H in all, on 1.31 nm², which makes 0.76 of the added species per nm².", "definition": "A binding energy is the energy that takes one electron out of that atom's core shell, with the other electrons relaxed and the nuclei held, as in the main line of an X-ray photoelectron spectrum (XPS). It counts from the clean face's vacuum level, with the substrate's own lines held where they are on the clean face, as spectra are aligned in practice. A measured spectrum counts from the sample's Fermi level, and so lies several eV lower, so it's the distances between the lines here, the substrate's included, that compare with one. A shift is this line less the other, so that a positive one is a higher binding energy. Its initial-state part is the change in the depth of the shell's Kohn–Sham level without a hole, and its final-state part is the rest, which is negative where the hole is better screened. Satellites, multiplets and vibrations are left out.", "method": "Plane-wave PAW DFT in VASP 6.6.1, in r²SCAN, HSE06 and PBEsol, all on that one structure, with a cutoff of 450 eV, real-space projectors, Gaussian smearing of 0.05 eV, the Γ point, and the Coulomb kernel cut off across the vacuum. The PAW files are O, Hf_sv_GW, As_GW and H. Each energy is the difference of two self-consistent total energies, with and without the hole (ΔSCF). The hole is spherical and has no spin, and the rest of the core is frozen. The runs have no spin. The electron leaves the slab. Our own classical correction turns the thin slab, with a hole in every cell, into a thick solid with one hole. It treats the hole as a charge in a layered dielectric (after Komsa and Pasquarello, Phys. Rev. Lett. 110, 095505, 2013), whose permittivity is the slab's own answer to a field in r²SCAN. With a hole the bands' fillings are held, with few or no empty bands, so VASP's warnings of too few bands and of their order are expected. The energy is minimised until a step gains under 3 meV, or for at most 16 steps (twice, if those still gain over 30), in PBEsol from the ground state's orbitals, and then in each other functional from the last one's. That aims at the state which grows out of the ground state, though where the hole pulls an empty level down, electrons can drift into it. Charges are Bader's, from critic2, and count the hole's own. They're only a rough guide to a shift, since a hole makes its atom's basin swell, and the border between two atoms of one element moves easily. So a species' gain of Bader electrons overstates what the hole draws from the slab, most of all where its atom is bonded to the surface. A bond here is a distance within about 0.4 Å of the sum of two covalent radii.", "scale": "The calculation gives only differences, so each functional is made to match one measured line of each element, which no shift depends on: As 3d5/2 at 41.7 eV from the Fermi level in arsenic (as given by the X-Ray Data Booklet), with HSE06 made to match r²SCAN on AsH3 gas instead; Hf 4f7/2 at 14.2 eV from the Fermi level in hafnium (as given by the X-Ray Data Booklet), with HSE06 made to match r²SCAN on HfCl4 gas instead; O 1s at 539.9 eV in H2O gas (as given by Ozaki et al., 2016). ", "known_errors": "Our lab check was on OH, water and small molecules on oxides, half of them on TiO₂. r²SCAN missed 14 measured shifts between two lines of one element in one sample by 0.30 eV on average, or 11% of their mean size (HSE06 by 0.31 eV and PBEsol by 0.29 eV), and by 1.1 at most, and had the right sign in 14 of the 14 of 0.2 eV or more. It missed 4 distances between lines of unlike elements by 0.34 eV on average, or 0.16% (HSE06 by 0.26 eV and PBEsol by 0.53 eV), and by 0.5 at most. That met our own marks. It had no case like this one, with such a species on this sort of substrate, so these values' errors may be larger. A transition metal's own line in a compound is less sure: r²SCAN missed 6 measured shifts of Ti, Cr, Fe and Co between gases by 0.45 eV on average, or 18% (HSE06 by 0.30 eV). The scale of As and Hf is set in a metallic crystal, and carries over to other materials less well. On such scales r²SCAN's binding energies of gases were off from measurements by -0.1 to +0.1 eV for Sn, -1.2 to -0.3 eV for Ti, -1.1 to -0.3 eV for Cr, +0.3 to +0.4 eV for Fe and +0.2 to +0.9 eV for Co (at most 0.3%), and no other element was tested. A distance between such a line and another element's has that error too, and shifts between like compounds should be surer. On the molecules by which we chose the PAW files, r²SCAN's shifts differed on average from those of all-electron PySCF, whose whole core relaxes, by 0.07 eV for As (3%; 3 molecules; 0.03 eV in the final-state part alone), 0.04 eV for Hf (2%; 3 molecules; 0.25 eV in the final-state part alone) and 0.03 eV for O (2%; 8 molecules; 0.05 eV in the final-state part alone). In tests on a few insulators and semiconductors, a line moved by 0.03 eV on average and 0.16 at most with the holes twice as far apart, at the same coverage (21 holes, in PBEsol); by 0.03 eV on average and 0.10 at most with a thicker slab (9 holes, in PBEsol); by 0.01 eV on average and 0.08 at most with a finer k-mesh (15 holes, in PBEsol); by 0.03 eV on average and 0.13 at most with a cutoff of 600 eV and exact projectors (9 holes, in r²SCAN). Between our thin slabs of one compound, the distance of the substrate's own lines from each other varies by up to about 0.4 eV (0.7 in SrTiO₃). No shift of a surface species from a free molecule was checked against measurements, and such a one also has the error of the face's vacuum level. The lines are for this coverage, and include the field of the species in the other cells. In three PBEsol tests outside metals, a quarter of the coverage moved a line by 0.14 to 0.37 eV, or 14 to 27% of the species' change to the vacuum level. A line also depends on its structure: bonds 0.02 Å shorter moved one molecule's Hf 4f by 0.22 eV.", "substrate": {"about": "Its own lines are of a hole on one atom near the clean slab's middle, which is only 4 Å under its outermost atoms, moved by their initial-state shifts to the mean of that element's atoms there.", "binding_energy_eV": {"Hf 4f7/2": {"r²SCAN": 21.57, "HSE06": 21.54, "PBEsol": 21.24}, "O 1s": {"r²SCAN": 535.48, "HSE06": 535.48, "PBEsol": 535.65}}, "standard_deviation_of_those_atoms'_levels_in_r²SCAN_eV": {"Hf": 0.1, "O": 0.33}, "electronic_permittivity_in_the_slab's_middle_in_r²SCAN": 4.5, "change_of_the_vacuum_level_from_the_clean_face's_in_r²SCAN_eV": -0.4}, "lines": [{"line": "As 3d5/2", "atom": "As1", "which_is": "As in AsH3, bonded to 3 H, and to Hf of the surface", "atoms_like_it_with_itself": 1, "bond_lengths_ang": {"H": [1.5, 1.51, 1.51], "surface Hf": [2.97]}, "height_over_the_clean_face's_outermost_heavy_atom_ang": 1.7, "binding_energy_eV": {"r²SCAN": 48.55, "HSE06": 48.6, "PBEsol": 48.44}, "shifts": [{"from": "free AsH3's As bonded to 3 H", "eV": {"r²SCAN": -0.4, "HSE06": -0.34, "PBEsol": -0.46}, "initial-state_part_in_r²SCAN_eV": 1.07, "final-state_part_in_r²SCAN_eV": -1.47}], "in_r²SCAN": {"bader_charge_without_and_with_the_hole_e": [0.7, 0.55], "species'_gain_of_bader_electrons_with_the_hole": 0.17, "correction_for_the_hole's_images_already_included_eV": 2.68}}, {"line": "Hf 4f7/2", "atom": "Hf2", "which_is": "surface Hf bonded to 6 O, and to As of the species", "atoms_like_it_with_itself": 1, "bond_lengths_ang": {"O": [2.05, 2.08, 2.11, 2.16, 2.23, 2.26], "species As": [2.97]}, "height_over_the_clean_face's_outermost_heavy_atom_ang": -1.1, "binding_energy_eV": {"r²SCAN": 21.76, "HSE06": 21.75, "PBEsol": 21.42}, "shifts": [{"from": "the substrate's own line", "eV": {"r²SCAN": 0.2, "HSE06": 0.21, "PBEsol": 0.18}, "initial-state_part_in_r²SCAN_eV": 0.19, "final-state_part_in_r²SCAN_eV": 0.01}], "in_r²SCAN": {"bader_charge_without_and_with_the_hole_e": [2.61, 2.71], "correction_for_the_hole's_images_already_included_eV": 2.24}}], "agreement_of_the_functionals": {"shifts_whose_sign_they_agree_on": 2, "shifts_whose_sign_they_disagree_on": 0, "their_mean_span": "0.07 eV, or 24% of the shifts' mean size"}, "clean_face's_top_atoms'_binding_energies_in_r²SCAN_eV": ["Hf bonded to 6 O, 1.4 Å deep: 21.67", "Hf bonded to 7 O, 1.4 Å deep: 21.33"], "structure": {"about": "In Å, with z along the outward normal. The atoms with lines are numbered, and the rest of the species and the slab's nearest atoms follow.", "cell_ang": [[11.87, 0.0, 0.0], [-4.945, 11.033, 0.0], [0.0, 0.0, 22.0]], "atoms": ["As1 0.00 0.00 0.00", "Hf2 -0.79 -0.31 -2.85", "H -0.29 1.26 0.77", "H -0.36 -0.96 1.11", "H 1.48 -0.01 0.28", "O -0.73 -0.67 -4.87", "O -1.98 -1.88 -2.20", "O 1.24 0.26 -2.98", "O 0.46 -2.07 -2.68", "O -2.81 0.14 -3.67", "O -1.40 1.79 -2.30", "O 1.32 2.70 -1.75", "Hf -3.83 -1.76 -3.18", "Hf -2.46 0.21 -5.77", "Hf 2.36 -1.53 -3.21", "Hf -0.83 -3.75 -2.66", "Hf -3.25 2.15 -3.20"]}, "run_times": ["the ground state of a slab in VASP, in PBEsol and then r²SCAN and then HSE06, with its answer to a field (112 atoms): 3,926 s on 16 vCPUs (AMD EPYC).", "a core hole of a slab in VASP, in PBEsol and then r²SCAN and then HSE06, 2 runs (112 atoms): 1,961 to 2,010 s each on 16 vCPUs (AMD EPYC)."]}